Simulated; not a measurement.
{"formula": "MgGeAs2", "space_group": "I-42d", "property": "point defect", "of": {"defect": "Al on Mg's site"}, "method": {"name": "HSE06 supercell at one k-point, with the atoms relaxed from where r²SCAN left them after a search in PBEsol, and corrected for its size", "program": "VASP 6.6.1, with our DFT code for the band gap and the permittivities, and pydefect 0.10.1 for the correction", "known_error": "Twenty donors' levels were 0.13 eV from measured ones on average, but the eight deeper than 0.1 eV were 0.3 off and the worst 1.2; those tests had no relaxation in the hybrid."}, "notes": ["Charges from +1 to −1 were calculated, in a supercell of 48 atoms whose images lie 10.9 Å apart. There, at one mean-value k-point, away from Γ, VASP relaxed eight defect structures with PBEsol, and then, with r²SCAN, the best at each charge that the defect held. A relaxation stops, often at its first step in the second functional, once it is predicted to gain under 4 meV more in the first or 8 meV in the second, and that gain is counted. One that runs out of steps may have up to 50 meV left. The size correction (after Kumagai and Oba) uses a static permittivity of 11.9 to 12.5 by axis.", "Only the nearest neighbours are listed, so longer bonds may be left out.", "A shallow level's depth isn't the hybrid's own, since the model takes its mass and permittivity from the study in r²SCAN.", "The remaining notes are on the crystal's structure and ground state.", "The gap in r²SCAN is typically 20 to 30% too narrow, by our tests."], "caution": "Some of these results are doubtful; see the notes after them.", "values": {"host_band_gap_eV": 1.53, "stable_charges": [1, 0], "further_charges_may_be_stable": true, "transition_levels": [{"charges": "+1/0", "above_valence_band_eV": 1.52, "below_conduction_band_eV": 0.01, "kind": "shallow donor"}]}, "structure": {"cell": {"a": 5.962, "c": 11.097}, "sites": [["Mg", "4a", 0, 0, 0], ["Ge", "4b", 0, 0, 0.5], ["As", "8d", 0.2752, 0.25, 0.125]], "relaxed_in": "r²SCAN", "starting_structure": "a calculated one from the Materials Project"}, "ground_state": {"method": "r²SCAN", "program": "our DFT code", "energy_above_hull_meV_per_atom": 8, "magnetic_order": "none"}, "notes_on_the_results": {"notes": ["VASP then relaxed the perfect cell and four of the defect's structures in HSE06, on the same lattice. The perfect cell's atoms moved by up to 0.02 Å, which gained 0.01 eV, and the defect's structures were given the same moves beforehand. The valence-band top is the perfect cell's highest level, moved by r²SCAN's step from its k-point to the true top. The gap of 1.53 eV is HSE06's by our DFT code on r²SCAN's structure, plus the 0.02 eV by which relaxing widened it at the cell's k-point.", "With r²SCAN, VASP also ran the states that are stable or nearly so in a larger supercell, of 96 atoms whose images lie 13.8 Å apart, but at a charge of 0, a carrier that was held in the first cell didn't stay localised there. So they all keep the first cell's energies, of which that state's is less sure than usual.", "As the Fermi level rises through the gap, the defect's charge goes from +1 to 0. (+1/0) is shallow: no deeper state of its electron was found, and a hydrogen-like model with a calculated band mass of 0.13 free-electron masses binds it by roughly 0.012 eV. No negative state was found to be stable in the gap (but no starting structure put a second electron into the first one's distortion).", "Counting from the valence-band top, the study from r²SCAN's energies, in HSE06's gap of 1.51 eV on r²SCAN's structure, has (+1/0) at 1.49 eV. That study's energy at a charge of 0 isn't plain r²SCAN's, whose self-interaction tends to spread a carrier. The trapped electron's energy is taken from its orbital, as calculated in the same structure without that carrier. Not all of that study's levels are settled.", "At a charge of +1, it has 4 As at 2.52 Å, where Mg had 4 As at 2.62 Å.", "The defect's own relaxation in HSE06 gained 0.00 eV at +1, 0.02 eV at 0 and 0.03 eV at −1.", "At a charge of −1 the extra electrons spread widely from each of the search's usual starting structures that settled in PBEsol, whose conduction band lies too low. So three distorted starting structures were relaxed again at a k-point where that band lies 0.07 eV higher. The lowest structure that kept those electrons localised gave no such state back at the usual k-point, with its atoms held. A DX centre isn't ruled out."]}, "run_times": {"this_property": ["Our DFT code, r²SCAN single point (8 atoms, 75 k-points): 8 s on 4 vCPUs (AMD EPYC).", "Our DFT code, HSE06 single point with band energies (8 atoms, 75 k-points, bands at 5 k-points): 66 s on 16 vCPUs (AMD EPYC).", "Our DFT code, r²SCAN single point with band energies (8 atoms, 5×5×5 k-mesh, bands at 4 k-points): 11 s on 4 vCPUs (AMD EPYC).", "Our DFT code, r²SCAN DFPT Γ-point phonons, permittivity and Born charges with their ground state (8 atoms, 147 k-points, 8×8×8 k-mesh for the density and further k-points of its own for the field's response): 7.6 min on 4 vCPUs (Intel Xeon Platinum 8259CL).", "pydefect, finite-size charge corrections, 14 runs: 2 to 4 s each on 4 vCPUs, summing to 36 s.", "Its runs, timed or not, include those on the perfect crystal, and the semilocal search for the defect's structures."]}}